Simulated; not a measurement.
{"formula": "Cs2TlCl5", "space_group": "Pnma", "property": "large polarons", "method": {"name": "r²SCAN+rVV10, by Fröhlich's model and Feynman's solution of it, from the band masses, the Born charges and the vibrations at Γ, with the response to a field in r²SCAN", "program": "dft", "known_error": "In our tests on six simple semiconductors and halides, the electrons' coupling lay within 20% of the value that follows from measurements in five (listed by Devreese, arXiv:cond-mat/0004497) and was half of it in CuCl (whose measured phonon we took from memory), and holes, edges of d or f bands and compounds of Pb, Bi or Po weren't tested."}, "notes": ["Spin–orbit coupling is left out. Where an edge is made of the levels of Tl, other than s levels, it can change that carrier's mass severalfold, and the other values change with the mass.", "Masses are in electron masses, at the polar phonons' energy from each band edge, and α is the Fröhlich coupling. The model leaves out short-range forces, which can trap a carrier whatever its α.", "Here k is in the reciprocal vectors of the cell that is given.", "The remaining notes are on the crystal's structure and ground state.", "The gap of a halide in r²SCAN+rVV10 is typically 25 to 35% too narrow, by our tests."], "caution": "Some of these results are doubtful; see the notes after them.", "structure": {"cell": {"a": 9.239, "b": 7.426, "c": 14.923}, "sites": [["Cs", "4c", 0.0319, 0.25, 0.2026], ["Cs", "4c", 0.3245, 0.25, 0.9211], ["Tl", "4c", 0.3107, 0.25, 0.5706], ["Cl", "4a", 0, 0, 0], ["Cl", "4c", 0.1978, 0.25, 0.4144], ["Cl", "4c", 0.4777, 0.25, 0.7033], ["Cl", "8d", 0.1537, 0.5096, 0.6246]], "relaxed_in": "r²SCAN+rVV10", "starting_structure": "a measured one from the Crystallography Open Database"}, "values": {"electron_frohlich_coupling": null, "electron_polaron_binding_meV": null, "electron_polaron_mass_m_e": null, "hole_frohlich_coupling": null, "hole_polaron_binding_meV": null, "hole_polaron_mass_m_e": null, "mean_longitudinal_polar_phonon_meV": null}, "ground_state": {"method": "r²SCAN+rVV10", "program": "dft", "energy_above_hull_meV_per_atom": 0, "magnetic_order": "none"}, "notes_on_the_results": {"notes": ["A vibration at Γ is too near zero to tell whether the crystal would distort. It lies at 13i cm⁻¹, and its kinetic energy is 47% Cs, 36% Cl and 17% Tl.", "ε∞ is 3.18. What follows is for the undistorted crystal, and leaves out any vibration that stays imaginary with the long wave's own field. By the others, 1/ε∞ − 1/ε₀, as a mean over directions, is 0.196. The longitudinal polar modes that screen most lie between 11 and 33 meV. Of all this, only ε∞ counts as a value.", "Electrons, at Γ: the conductivity mass is 0.89, and α uses ⟨√m⟩² = 0.87. Summed over the polar modes, α is 4.93, and with a mean phonon of 19 meV the length √(ħ/2mω) is 15.2 Å. The polaron is bound by 100 meV, and its mass is 7.2. With the band's anisotropy, the coupling is taken to add to the polaron's mass as α = 6.24 would in a round band. By direction and band, the masses run from about 0.48 to 2.0 or more, so one mass stands for them only roughly. The polaron's mass is unsure, since at so strong a coupling it rises steeply with any error in α, and the carrier may trap itself. None of these numbers for the electrons counts as a value, since the crystal may distort.", "Holes, at Γ: the conductivity mass is 0.097, and α uses ⟨√m⟩² = 3.8, over 2 bands. Summed over the polar modes, α is 10.08, and with a mean phonon of 19 meV the length √(ħ/2mω) is 7.3 Å. The polaron is bound by 259 meV, and its mass is 0.30. With the band's anisotropy, the coupling is taken to add to the polaron's mass as α = 4.53 would in a round band. The bands' mixing, which is left out, would make the polaron heavier. By direction and band, the masses run from about 0.66 to 43 or more, so one mass stands for them only roughly. The polaron's binding and mass are unsure, since so strongly coupled a carrier may well trap itself and hop, which a large polaron's model doesn't describe. None of these numbers for the holes counts as a value, since the crystal may distort, and since in some directions their band turns back short of the energy at which its mass is fitted, which can make the conductivity mass several times too light, and since in r²SCAN+rVV10 another valley at the zone-boundary point k = (0.5, 0, 0.5), or a flat stretch of the band, lies within 0.05 eV of their edge, and the model leaves that out."]}, "run_times": {"this_property": ["r²SCAN+rVV10 finite-difference Γ-point phonons with their ground state (32 atoms, 18 k-points): 6.1 min on 16 vCPUs (Intel Xeon).", "r²SCAN DFPT permittivity and Born charges with their ground state (32 atoms, 18 k-points, further k-points of its own for the field's response): 37 s on 16 vCPUs (AMD EPYC).", "r²SCAN+rVV10 single point with band energies, 3 runs (32 atoms, 12 k-points): from 15 s (bands at 18 k-points) to 32 s (bands at 56 k-points) on 16 vCPUs (Intel Xeon), summing to 76 s.", "Together these used 2.1 vCPU-hours."]}}